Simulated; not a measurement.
{"formula": "TaCl5", "space_group": "C2/m", "property": "relaxed structure and ground state", "method": {"name": "r²SCAN", "program": "dft", "spin_orbit_shift_from": {"band gap": "r²SCAN+SOC", "formation energy": "r²SCAN+SOC"}, "in_general": "The crystal is relaxed with density functional theory in a plane-wave PAW code, using r²SCAN, a meta-GGA functional, with spin. DFT starts from a learned potential's guess (PET-MAD or PET-OMat) where that lies near the starting structure, and from the starting structure too where the guess goes far. A few collinear magnetic orders are tried wherever a moment survives, and the relaxation keeps the starting symmetry unless such an order lowers it. All this is at 0 K, for perfectly ordered crystals, without zero-point energy, spin–orbit coupling, a Hubbard U or long-range dispersion forces."}, "values": {"volume_Å3_per_atom": 28.7, "density_g_per_cm3": 3.45, "formation_energy_eV_per_atom": -1.597, "cohesive_energy_eV_per_atom": 4.0, "band_gap_eV": 3.12, "least_direct_gap_eV": 3.13, "formation_energy_with_spin_orbit_eV_per_atom": -1.595, "band_gap_with_spin_orbit_eV": 3.05, "magnetic_order": "none"}, "structure": {"cell": {"a": 18.92, "b": 18.118, "c": 6.028, "beta": 90.6}, "sites": [["Ta", "4g", 0, 0.1092, 0], ["Ta", "8j", 0.1668, 0.3907, 0.4793], ["Cl", "4i", 0.0499, 0, 0.2191], ["Cl", "4i", 0.2833, 0, 0.7364], ["Cl", "4i", 0.3832, 0, 0.3054], ["Cl", "8j", 0.0541, 0.1885, 0.2373], ["Cl", "8j", 0.0681, 0.4028, 0.2526], ["Cl", "8j", 0.0987, 0.097, 0.7802], ["Cl", "8j", 0.1127, 0.3116, 0.7136], ["Cl", "8j", 0.2209, 0.3116, 0.2451], ["Cl", "8j", 0.2344, 0.0971, 0.2945]], "relaxed_in": "r²SCAN", "starting_structure": "a measured one from the Crystallography Open Database", "before_relaxation": {"space_group": "C2/m", "cell": {"a": 18.278, "b": 17.766, "c": 5.85, "beta": 90.62}, "sites": [["Ta", "4g", 0, 0.1106, 0], ["Ta", "8j", 0.1667, 0.3893, 0.4772], ["Cl", "4i", 0.052, 0, 0.225], ["Cl", "4i", 0.2806, 0, 0.7446], ["Cl", "4i", 0.3858, 0, 0.3014], ["Cl", "8j", 0.056, 0.1915, 0.2408], ["Cl", "8j", 0.0651, 0.4019, 0.244], ["Cl", "8j", 0.1021, 0.0974, 0.7735], ["Cl", "8j", 0.1109, 0.3089, 0.7155], ["Cl", "8j", 0.2226, 0.3087, 0.2389], ["Cl", "8j", 0.2316, 0.0976, 0.2893]]}}, "measured": ["Measured at 193 K: a = 18.278 Å, b = 17.766 Å, c = 5.850 Å and β = 90.62° (Rabe and Müller, Zeitschrift für Kristallographie - New Crystal Structures 215, 1, 2000; COD 8101222). The relaxed volume is 8.8% larger. In the measured cell, the relaxed fractional coordinates put every atom within 0.08 Å of its measured place."], "notes_on_the_results": {"notes": ["Relaxed TaCl₅: space group C2/m, 36 atoms in the primitive cell, 28.70 Å³ per atom, 3.45 g/cm³", "Neighbours: Ta1 and Ta2 have 6 Cl at 2.26 to 2.55 Å [TaCl₆ octahedron, uneven bonds, angles 78 to 101°]. Cl1, Cl2 and Cl3 have 2 Ta at 2.55 Å (102° apart). Cl4, Cl5, Cl6, Cl7, Cl8 and Cl9 have 1 Ta at 2.26 to 2.31 Å. The shortest Ta–Ta distance is 3.96 Å.", "The strongest bonds, judged by their lengths, form separate Ta₂Cl₁₀ groups, and the shortest contact between those is Cl–Cl at 3.75 Å.", "Formation energy: −1.597 eV per atom, from bcc Ta (space group Im-3m) and Cl₂ molecules.", "Cohesive energy: 4.00 eV per atom, from free atoms. The elements' own are Ta 7.96, Cl 1.30. The calculated values leave out spin–orbit coupling, which lowers the cohesive energy of this crystal by 0.10 eV per atom, to 3.90. That estimate combines the change in its formation energy with those in the elements' own cohesive energies.", "Magnetism: no moments survive from a start with parallel spins.", "Band gap (r²SCAN): 3.12 eV, indirect, from Γ to the zone-boundary point k = (1, 0, 0). The least direct gap is 3.13 eV, at Γ. Here k is in the reciprocal axes of the conventional cell.", "Band gap in r²SCAN, with spin–orbit coupling: 3.05 eV, against 3.12 eV without it. With it the gap is direct, or nearly so.", "In r²SCAN the coupling raises the formation energy by 0.002 eV per atom, to −1.595."]}, "run_times": {"this_calculation": ["The learned potential PET-MAD, first guess at the structure, which DFT may not use (36 atoms): 17 s on 4 vCPUs (AMD EPYC).", "r²SCAN single point (36 atoms, 12 k-points, spin-polarised): 11 s on 16 vCPUs (AMD EPYC).", "r²SCAN single point (36 atoms, 8 k-points): 14 s on 4 vCPUs (AMD EPYC).", "r²SCAN relaxation, 2 runs (36 atoms): 15 s (40 k-points, 2 steps) and 24 s (12 k-points, 7 steps) on 16 vCPUs (AMD EPYC).", "r²SCAN single point with band energies, 2 runs (36 atoms, 12 k-points): 19 s (bands at 20 k-points) and 21 s (bands at 24 k-points) on 16 vCPUs (AMD EPYC).", "r²SCAN+SOC single point with band energies (36 atoms, 8 k-points, bands at 10 k-points): 22 s on 16 vCPUs (AMD EPYC).", "Together these used 32 vCPU-minutes."]}}